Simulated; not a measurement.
{"fragment": "TiBr4", "formula": "TiBr4", "covered_by": "Br*, 10 in the cell, or 7.1 a nm²", "face": "Al₃Ti(110)", "about": "Part of a network of reactions for the thermal atomic layer deposition of Al3Ti on itself. The slab was cut from the crystal at rev-vdW-DF2's lattice (a = 3.833, c = 8.610 Å), and is 8.1 Å thick, with its lowest 57% of atoms held and Al outermost. In rev-vdW-DF2 it had the lowest surface energy of 23 endings of 9 low-index faces that aren't polar, each in its smallest cell, at chemical potentials midway between those of the film's equilibria with its two neighbouring solids. In rev-vdW-DF2's tests of this slab with Cl, CO and an adatom, a finer k-mesh than the energies' moved an energy of adsorption by up to 0.03 eV (1.9%), a wider cell (where the site was the same) by 0.007 eV (0.5%), and more held layers by 0.07 eV (4.5%), where the percentages are of those energies' mean size.", "method": "Plane-wave PAW DFT in our DFT code. rev-vdW-DF2 made the structures and vibrations, from starts that learned potentials proposed, and r²SCAN+rVV10, optB88-vdW and RPBE are single points on those structures. optB88-vdW is close kin to rev-vdW-DF2, so their agreement shows little. RPBE has no dispersion, so it binds large fragments too weakly, to the slab and to each other. A star marks what is adsorbed. Energies are electronic, with no zero-point energy unless they say so. PET-MAD ran with D3 dispersion. The slab is Al66Ti18, with its lowest 48 atoms held, in a cell of 1.40 nm² by 30 Å, with a dipole correction. Its k-mesh is 2×2 shifted for structures and 3×3 shifted for energies, which are extrapolated from a Gaussian smearing of 0.2 eV. Each energy had a search for lower electronic states. rev-vdW-DF2's also tested for a magnet, and the other methods have spin only where it found one. In a bond or a structure the slab's atoms are marked (s) and the layer's (l), and z is from the slab's highest atom under the layer alone. Atoms count as bonded within 1.22 times the sum of their covalent radii plus 0.1 Å, and hollows of different stacking aren't told apart. Wavenumbers are with the slab held still, so by the reduced mass the stretch of a bond to one of its atoms is too low, by up to about half where that atom is much the lighter. The layer is held still too, so the stretch of a heavy atom's bond to one of its light atoms can be several times too low. The layer's copies are spectators, and whatever the equation names is added to them. Every structure has that same count, which stay whole on the slab but are arranged anew, and its energy is taken against the layer alone, as its own search arranged it, which needn't be the lowest way. What is added can squeeze the spectators into the rest of a small cell, which can cost more than on a wide face at this coverage. Only a metal atom that is added, bare or in a complex, may bond to spectators, and not if one of its ligands is their like. Any other bond to one counts as another species, and so as another step. Whether such a layer would form, or last at a process's temperature, isn't tested here.", "the_layer_alone_in_rev-vdW-DF2": {"copies_by_their_bonds": {"Br to 2 Al": 4, "Br to 2 Al and 1 Ti": 3, "Br to 1 Al": 3}, "it_rebuilds_the_face": "It moves atoms of the slab by up to about 1.6 Å."}, "known_errors": ["Against 9 binding energies of H, O and small molecules on Ru, Rh and Ir, derived from measurements, the mean absolute error was 0.33 eV (29% of the mean size) in rev-vdW-DF2, 0.49 (43%) in r²SCAN+rVV10, 0.33 (29%) in optB88-vdW and 0.29 (25%) in RPBE. In rev-vdW-DF2, all of them were too strong. RPBE's error is mostly that of NH₃ and two alkanes, which it binds too weakly or not at all. In rev-vdW-DF2, 7 differences between them of over 0.2 eV (0.61 on average) were 25% off, and 100% had the right sign. So rev-vdW-DF2 missed our pass mark (0.2 eV and 25%, with differences under 50% off and 85% right in sign). Trends between faces are barely tested. No measured case had a halogen, a precursor or a large ligand, or was on Mo or a compound.", "In all 26 whole reactions that were checked against tabulated enthalpies (of metal halides, carbonyls and RuO₄), all four methods put the way from the gaseous precursor to the film too far uphill, by a mean 1.6 to 1.9 eV a molecule (47% to 57% of the mean size). Their spread doesn't show this error, and how it's shared among the steps is unknown.", "That check is of clean faces. Among spectators only two values were checked, water's binding among O on Ru and CO's barrier to burning among O on Rh (with 0.44 of a layer, against the measured 0.5), and the mean absolute error was 0.18 eV (20% of the mean size) in rev-vdW-DF2, 0.33 (37%) in r²SCAN+rVV10, 0.18 (21%) in optB88-vdW and 0.27 (30%) in RPBE. These are too few for a pass.", "A lower arrangement may exist. A fragment that is no step's reactant has seldom had such a start.", "Of 161 random states and tops on covered faces, a search twice as long from another seed found one lower by over 0.1 eV for 29 (18%), by 1.12 eV at most, and only a higher one for 25. It found one for 1 of the 2 that had none.", "In 14 random cases with no spin in the narrower cells, VASP's r²SCAN+rVV10 gave the saddles' heights over their two ends within 0.008 eV of this program's on average (1.0% of their mean size), and 0.04 eV at worst."], "search": "The learned potential PET-MAD relaxed 112 starts, and then 96 changes to the lowest. The starts brought the free molecule down onto the layer or into a hole in it, or took its poses from the clean face, so a lower form may lie behind a barrier. Some were set aside, as one of the slab's atoms left its site (30 starts); it bonded to a spectator (11 starts); a spectator rose out of contact with the slab (1 start). Another learned potential relaxed the lowest again. DFT relaxed 6 of the proposed structures.", "reaction": "TiBr4(g) → TiBr4*", "its_energy_eV": {"covered": {"rev-vdW-DF2": -0.44, "r²SCAN+rVV10": -0.47, "optB88-vdW": -0.6, "RPBE": 0.26, "range": "0.86 eV, 194% of their mean size (0.16 eV without RPBE)", "signs": "differ, but only by RPBE's"}, "clean": {"rev-vdW-DF2": -2.3, "r²SCAN+rVV10": -2.47, "optB88-vdW": -2.31, "RPBE": -1.0}}, "rise_from_the_clean_face_eV": {"rev-vdW-DF2": 1.86, "r²SCAN+rVV10": 2.0, "optB88-vdW": 1.71, "RPBE": 1.26, "range": "0.74 eV, 43% of their mean size (0.29 eV without RPBE)", "signs": "agree"}, "in_rev-vdW-DF2": {"bonded": "it lies clear of the slab", "bonded_on_the_clean_face": "Ti to 4 Al and 1 Ti; Br to 1 Al (×4)", "bonds_to_the_slab_Å": "none, and the nearest contact is 4.86 Å", "own_bonds_Å": {"Ti1–Br2": 2.33, "Ti1–Br3": 2.33, "Ti1–Br4": 2.33, "Ti1–Br5": 2.33}, "bader_charge_e": -0.01, "bader_charges_e": {"Ti1": 1.75, "Br2": -0.44, "Br3": -0.44, "Br4": -0.44, "Br5": -0.44}, "work_function_eV": {"the_layer_alone": 5.16, "with_it": 5.11}, "wavenumbers_cm-1": "8 15 16 21 25 27 69 71 85 86 87 220 374 376 386", "to_the_nearest_spectators_Å": ["Br5–Br(l) 3.80", "Br5–Br(l) 3.94", "Br2–Br(l) 3.95"], "structure_Å": "Ti1 0.00 0.00 4.78; Br2 1.49 -1.77 4.44; Br3 -0.43 0.26 7.05; Br4 0.93 1.96 3.92; Br5 -1.99 -0.46 3.65; Br(l) -1.35 1.96 0.80; Br(l) -0.61 -3.49 1.54; Br(l) 1.63 -0.33 0.77"}, "notes": ["TiBr4* is bound differently on the clean face (Ti to 4 Al and 1 Ti; Br to 1 Al (×4)), so the two faces' values are of unlike states."], "doubts": ["Some of these results are doubtful; see the notes after them."], "notes_on_the_results": {"doubts": ["TiBr4*, with the layer, moves an atom of the slab by about 1.56 Å, so it doesn't simply lie on the face as that was cut.", "TiBr4* on the clean face has a moment in r²SCAN+rVV10 that differs from rev-vdW-DF2's by over 2 μB, so that energy may include the slab's own magnetism.", "TiBr4* on the clean face had the program's warning on its electronic state: unconfirmed state."]}, "run_times": ["a search for a fragment's layers with the learned potential PET-MAD (102 atoms): 3,345 s on 16 vCPUs (AMD EPYC).", "anneals by molecular dynamics, and relaxations with a learned potential, and not DFT (94 atoms): 124 s on one shared H100.", "relaxations with a learned potential, and not DFT, 2 runs (94 to 99 atoms): 1 s each on one shared H100.", "rev-vdW-DF2 relaxation of a slab in our DFT code, 10 runs (94 to 99 atoms): 75 to 283 s each on 16 vCPUs (AMD EPYC, Intel Xeon).", "rev-vdW-DF2 single point on a slab in our DFT code, with a search for lower electronic states, 4 runs (94 to 99 atoms): 33 to 796 s each on 16 vCPUs (AMD EPYC, Intel Xeon).", "a search for a fragment's poses with the learned potential PET-MAD (89 atoms): 945 s on 16 vCPUs (Intel Xeon).", "a search for a fragment's poses among spectators with the learned potential PET-MAD (99 atoms): 998 s on 16 vCPUs (AMD EPYC).", "r²SCAN+rVV10 single point on a slab in our DFT code, with a search for lower electronic states, 2 runs (94 to 99 atoms): 126 to 144 s each on 16 vCPUs (AMD EPYC).", "optB88-vdW single point on a slab in our DFT code, with a search for lower electronic states, 2 runs (94 to 99 atoms): 44 to 46 s each on 16 vCPUs (AMD EPYC).", "RPBE single point on a slab in our DFT code, with a search for lower electronic states, 2 runs (94 to 99 atoms): 49 to 54 s each on 16 vCPUs (AMD EPYC, Intel Xeon).", "rev-vdW-DF2 force constants of an adsorbate by finite differences in our DFT code (99 atoms): 1,011 s on 16 vCPUs (Intel Xeon)."]}